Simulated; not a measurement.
{"formula": "ZrSe2", "space_group": "P-3m1", "property": "the band gap in LAK, TASK, mTASK or HLE17, semilocal stand-ins for a hybrid", "method": {"name": "a meta-GGA made for gaps, starting from the crystal as relaxed in r²SCAN+rVV10", "program": "VASP 6.6.1", "settings": {"functional": "TASK"}, "run_in": "TASK", "in_general": "Each meta-GGA is self-consistent on the ground state's structure and magnetic order, without spin–orbit coupling. In our tests against measured gaps, mean errors for s–p semiconductors and wide-gap insulators were: TASK +0.1 and −0.5 eV, mTASK +0.4 and +0.5, LAK −0.2 and −2.4, HLE17 −0.3 and −1.7, and r²SCAN −0.6 and −2.5. All were low for oxides with empty d shells, and TASK averaged −0.7 in oxides and fluorides. VASP gives the levels, and our own scripts find the band edges. Any check in GPAW calls Libxc through a wrapper of our own for LAK and HLE17, and makes some of its PAW files afresh."}, "values": {"band_gap_in_TASK_in_eV": 1.07, "excess_of_the_least_direct_gap_over_the_band_gap_in_TASK_in_eV": 0.71}, "structure": {"cell": {"a": 3.788, "c": 6.183}, "sites": [["Zr", "1a", 0, 0, 0], ["Se", "2d", "1/3", "2/3", 0.2537]], "relaxed_in": "r²SCAN+rVV10", "starting_structure": "a calculated one from the Materials Project"}, "notes_on_the_results": {"notes": ["Band gap in TASK, by VASP, on the structure that r²SCAN+rVV10 gave: 1.07 eV, indirect, from a point near k = (0.04, 0, 0) to L. The least direct gap is 1.79 eV, at Γ. Here k is in the reciprocal axes of the conventional cell.", "Band gap in r²SCAN+rVV10 itself, by our DFT code in the ground state: 0.59 eV, indirect, from Γ to L."]}, "run_times": {"this_calculation": ["VASP, TASK ground state and band-edge search (3 atoms, 288 k-points): 35 s on 16 vCPUs (AMD EPYC)."]}}